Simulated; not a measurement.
{"formula": "SrCa2HgF8", "space_group": "Pmmm", "property": "refractive index and optical absorption", "method": {"name": "r²SCAN by independent particles, moved to HSE06's gap, without excitons, local fields, phonons or spin–orbit coupling", "program": "dft", "known_error": "In our tests on 54 crystals with direct gaps over 1.2 eV, it missed the refractive index measured below the gap by 3% on average, while Abbe numbers were about a quarter too high, and absorption near the edge was often only half the measured."}, "notes": ["If p, d or f levels of Hg form a band edge, spin–orbit coupling mixes them, which can brighten a weak or forbidden transition, though not one that parity forbids, and can shrink the spread between polarisations.", "The onsets rest on HSE06's gap, which is too narrow in such halides, and leave out excitons, which lower a real edge and so take back part of that error. In our tests on five, that gap lay from 1.5 eV under the measured edge of absorption to 0.3 above it.", "The remaining notes are on the crystal's structure and ground state.", "The gap of a halide in r²SCAN is typically 25 to 35% too narrow, by our tests.", "With spin–orbit coupling a gap in r²SCAN is usually too narrow, so it needn't be nearer the real one than the gap without."], "caution": "Some of these results are doubtful; see the notes after them.", "structure": {"cell": {"a": 3.93, "b": 5.586, "c": 7.826}, "sites": [["Sr", "1a", 0, 0, 0], ["Ca", "2t", 0.5, 0.5, 0.2541], ["Hg", "1c", 0, 0, 0.5], ["F", "2o", 0.5, 0.2642, 0], ["F", "2p", 0.5, 0.2547, 0.5], ["F", "4u", 0, 0.2601, 0.256]], "relaxed_in": "r²SCAN", "starting_structure": "a calculated one from the Alexandria database"}, "values": {"refractive_index_at_long_wavelengths": 1.54, "electronic_permittivity": 2.36, "refractive_index_at_589_nm": 1.55, "birefringence_at_long_wavelengths": 0.005, "birefringence_at_589_nm": 0.006, "abbe_number": 66, "onset_of_direct_absorption_at_1_per_μm_eV": 6.19, "onset_above_band_gap_eV": 0.9, "onset_of_direct_absorption_at_10_per_μm_eV": 6.44, "direct_absorption_at_589_nm_per_μm": 0, "efficiency_of_an_ideal_solar_cell_0.5_μm_thick_by_direct_absorption_percent": 0.0}, "ground_state": {"method": "r²SCAN", "program": "dft", "energy_above_hull_meV_per_atom": 10, "magnetic_order": "none"}, "notes_on_the_results": {"notes": ["Every transition is moved up by 1.41 eV, which makes the least direct gap 5.29 eV, as in HSE06. That is also its band gap.", "The transition across r²SCAN's least direct gap, at Γ, is forbidden or nearly so: its Kane energy 2|p|²/m is under 0.01 eV. The first transition at that point whose mean Kane energy is 1 eV or more lies 1.00 eV higher.", "Direct absorption that is under 1 per μm, but can still matter in a thick piece, begins at the least direct gap of 5.29 eV.", "Some polarisation reaches 1 per μm at 6.16 eV, and at 6.27 eV all of them do, a spread of 0.12 eV. By axis, it is first reached at 6.16 eV along a, 6.19 eV along b and 6.27 eV along c.", "Up to 12 eV, the mean ε₂, smoothed by 0.1 eV, has peaks of 1.1 at 7.0 eV and 0.83 at 8.6 eV.", "Spin–orbit coupling, which is left out, narrows the least direct gap by 0.19 eV, and may move the onsets by as much."]}, "run_times": {"this_property": ["HSE06 single point (12 atoms, 32 k-points): 11 s on 16 vCPUs (Intel Xeon).", "r²SCAN single point with independent-particle optics (12 atoms, 96 k-points, 48-point k-mesh for the optics, 105 bands, k·p interpolation between the k-points): 27 s on 4 vCPUs (AMD EPYC).", "r²SCAN single point with independent-particle optics (12 atoms, 96 k-points, 1 k-point for the optics, 37 empty bands): 9 s on 4 vCPUs (AMD EPYC).", "Together these used 5.3 vCPU-minutes."]}}